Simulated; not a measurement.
{"formula": "Sc2PtGa8", "space_group": "P4/mmm", "property": "plasma frequency and Fermi velocity", "method": {"name": "r²SCAN", "program": "The DFT code and BoltzTraP2 26.3.1", "known_error": "In our tests on 28 metals, its plasma frequencies missed the measured ones by 13% in the median and were mostly too high, most of all in the magnets Fe and FeSn, at 1.7 and 2.6 times the measured."}, "notes": ["BoltzTraP2 interpolated the bands from 702 irreducible k-points. The sums over the Fermi surface are at 300 K, without spin–orbit coupling. The plasma frequency is Drude's, unscreened. All electrons are taken to have one mean free path λ, which isn't calculated. Correlations that make electrons heavier are left out."], "values": {"plasma_frequency_eV": 5.28, "rms_fermi_velocity_1e5_m_per_s": 7.35, "resistivity_times_mean_free_path_1e-16_ohm_m2": 13.8, "lowest_plasma_frequency_eV": 3.74, "highest_plasma_frequency_eV": 5.9, "resistivity_times_mean_free_path_along_best_axis_1e-16_ohm_m2": 11.4, "resistivity_times_mean_free_path_along_worst_axis_1e-16_ohm_m2": 23.7}, "structure": {"cell": {"a": 4.199, "c": 10.705}, "sites": [["Sc", "2g", 0, 0, 0.3158], ["Pt", "1a", 0, 0, 0], ["Ga", "2e", 0, 0.5, 0.5], ["Ga", "2h", 0.5, 0.5, 0.309], ["Ga", "4i", 0, 0.5, 0.1338]], "relaxed_in": "r²SCAN", "starting_structure": "a calculated one from the Alexandria database"}, "ground_state": {"method": "r²SCAN", "program": "dft", "energy_above_hull_meV_per_atom": 18, "magnetic_order": "none"}, "notes_on_the_results": {"notes": ["The plasma frequency is 5.90 eV in the ab plane and 3.74 along c, with a root mean square of 5.28. On their own k-mesh, these sums have 0.34 states per eV and atom at the Fermi level.", "The resistivity times λ is 11.4 × 10⁻¹⁶ Ω m² in the ab plane and 23.7 along c, with a harmonic mean of 13.8."]}, "run_times": {"this_property": ["r²SCAN single point with band energies (11 atoms, 256 k-points, bands at 50 k-points): 18 s on 4 vCPUs (AMD EPYC).", "r²SCAN single point with band energies, 6 runs (11 atoms, 256 k-points): from 8 s (bands at 126 k-points) to 21 s (bands at 702 k-points) on 16 vCPUs (AMD EPYC), summing to 90 s.", "BoltzTraP2, band interpolation and Boltzmann transport, 4 runs (11 atoms, 5 bands): from 5 s (50 irreducible k-points) to 8 s (702 irreducible k-points) on 4 vCPUs (AMD EPYC), summing to 27 s.", "Together these used 27 vCPU-minutes."]}}